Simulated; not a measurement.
{"formula": "K3CrO4", "space_group": "Fmm2", "property": "orbital make-up of the electronic states", "method": {"name": "r²SCAN+U (U = 1 eV on Cr), with Löwdin's projections of the states", "program": "our DFT code", "known_error": "In our tests on eleven compounds of Cr to Ni, VASP's U, which acts on other orbitals than our DFT code's, gave the d states 1 to 9 points more of the valence edge, in one made the lowest empty state another band's, and moved the d states' centre up by up to 0.4 eV and the anion's p down by up to 0.6 in the five where those were compared, while another choice of orbitals often changes a share by 10 to 60% of itself."}, "notes": ["Our DFT code projects the states on free atoms' orbitals, made orthogonal by Löwdin's method, and our own script averages over energy, so counts and shares are approximate.", "A shell's centre is the mean energy of the middle 80% of its filled states, over all its element's atoms, and its marks are the means around their 10% and 90% points. Its count includes its share of the bonds, so a formally empty shell has one too.", "What a shell has below the lowest energy that is counted, as in the 2s bands of N, O and F, is left out, so its count can be short.", "Energies are from the valence-band top, and states are counted down to −12 eV, or −17 for K 3p. A shell may have gaps between its marks, so its centre is a mean and needn't be a level. Weight in a distant band can pull a mark far out, and the centre too.", "The U lowers the filled states of the shell that it acts on and raises the empty ones, so these figures depend on its size.", "The shares of the highest filled and the lowest empty state are means over any states that are degenerate with them. Those within 0.3 eV can differ, since a flatter band nearby can outweigh that state.", "The rest of the states lies in shells that aren't named, such as most elements' outer s, or in no orbital, as between the atoms. Most metals' empty p shells aren't projected on, so their neighbours' counts and shares take in part of that weight.", "The remaining notes are on the crystal's structure and ground state.", "r²SCAN+U can choose the wrong magnetic order, or give one to a crystal that really has none."], "caution": "The crystal's structure or ground state is in some doubt; see the notes after the results.", "structure": {"cell": {"a": 8.024, "b": 10.095, "c": 6.81}, "sites": [["K", "4a", 0, 0, 0], ["K", "8b", 0.25, 0.25, 0.156], ["Cr", "4a", 0, 0, 0.4997], ["O", "8c", 0, 0.1479, 0.3751], ["O", "8d", 0.1714, 0, 0.6464]], "relaxed_in": "r²SCAN+U (U = 1 eV on Cr)", "starting_structure": "a calculated one from the Materials Project"}, "values": {"filled_shells": {"K 3p": {"electrons_per_atom": 5.9, "centre_eV": -14.2, "lower_mark_eV": -14.6, "upper_mark_eV": -13.9}, "Cr 3d": {"electrons_per_atom": 3.9, "centre_eV": -4.86, "lower_mark_eV": -5.5, "upper_mark_eV": -1.6}, "O 2p": {"electrons_per_atom": 5.0, "centre_eV": -3.76, "lower_mark_eV": -5.2, "upper_mark_eV": -2.5}}, "shares_within_0.3_eV_of_the_valence_band_top_percent": {"O 2p": 47, "Cr 3d": 46, "the rest": 8}, "shares_within_0.3_eV_of_the_conduction_band_bottom_percent": {"Cr 3d": 55, "O 2p": 37, "the rest": 8}, "shares_of_the_highest_filled_state_percent": {"O 2p": 48, "Cr 3d": 46, "the rest": 6}, "shares_of_the_lowest_empty_state_percent": {"Cr 3d": 55, "O 2p": 33, "the rest": 13}}, "ground_state": {"method": "r²SCAN+U", "program": "our DFT code", "energy_above_hull_meV_per_atom": 43, "magnetic_order": "antiferromagnetic", "kind_of_order_is_decided_in_this_method": false}, "notes_on_the_results": {"notes": ["The highest energy at which K 3p holds most of the states is −13.77 eV, and the next band begins 8.15 eV above that.", "The remaining notes are on the crystal's structure and ground state.", "The crystal's relaxation began in space group I-42m with 8 atoms in the primitive cell, and didn't keep that symmetry.", "The crystal lies 43 meV per atom above another structure of this formula, one from Alexandria in space group Pnma.", "The magnetic order is undecided, since the lowest states are too close to rank with confidence.", "The pattern of the opposed spins is in doubt, since the order that was lowest in rougher runs seems to lack a change of structure by which the ground state gained. The gap depends on the order: in r²SCAN+U and on the same k-points, another state, with a net moment of 1.0 μB per formula unit, has a gap that is 0.24 eV narrower.", "The electrons with a U may settle in several states, and this is the lowest that a search found in this cell.", "In our tests on oxides of tetravalent or pentavalent Cr, so narrow a gap in r²SCAN with a U was typically a quarter of HSE06's. So it may be several times too narrow, though the only one that we could set against measurement was too wide."]}, "run_times": {"this_property": ["Our DFT code, r²SCAN+U single point with density of states (16 atoms, 100 k-points, 700-point k-mesh for the density of states, spin-polarised): 85 s on 16 vCPUs (AMD EPYC)."]}}